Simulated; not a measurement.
{"material": "amorphous Ti₀.₆Hf₀.₄O₁.₇₁N₀.₁₉ on Si", "family": "amorphous insulators on silicon, germanium and other cubic channels", "design": {"channel": "Si", "host": "Ti", "guest": "Hf", "share": 0.4, "nitrogen": 0.1}, "what": "one cell of amorphous Ti₀.₆Hf₀.₄O₁.₇₁N₀.₁₉", "formula": "Hf14Ti21N6O61", "method": "Quenched from the melt with the learned potential PET-MAD, which also gave the vibrations, and relaxed with its cell in r²SCAN (our DFT code). The gap with vibrations is from one snapshot, so its difference from the gap at rest is noisy. A gap is at Γ. It passes over one filled level for every 20 anions, and up to as many empty ones that are spread over fewer than ten atoms. The optical permittivity is from r²SCAN in VASP.", "check_against_measurements": {"summary": "This method failed its check, against internal photoemission from one group on 12 channels and photoemission from seven groups on silicon. Between channels, a change in the insulator's conduction edge over the channel's valence edge was 0.68 eV off (root mean square), where 0.5 was allowed and predicting no change gives 0.70. A change of insulator was 0.69 eV off for electrons, against 0.64, and 0.87 for holes, against 0.92. Without silica, both were about twice as far off as predicting no change. Against internal photoemission, the conduction edges of insulators other than silica lay 0.5 eV too low on silicon, on average, and 0.5 eV too high on germanium. Barriers for holes were 0.7 eV too high on average, and Al₂O₃'s and HfO₂'s on silicon 0.9 to 2.3 eV too high. Nine of the alloy channels weren't compared, SiGe among them. The channel's gap, which the barrier for electrons subtracts, is unchecked, as are the density, the permittivity and the bonds.", "properties": {}}, "caveats": ["By our own rule, a cell is partly crystallised if its cations' strongest Bragg peak is over half a perfect crystal's. Glassy ones have 0.15 to 0.4 of it, and some lie between.", "The hybrid's gaps of these glasses can miss those of real films by about 2 eV either way. Silica's is 9.9 eV against a measured 8.9 (Afanas'ev and Stesmans, 2000)."], "quench_ps": 14.1, "partly_crystallised": false, "density_g_cm3": 5.863, "optical_permittivity_zz": 4.756, "gap_ev": {"r2scan": 2.94, "hse06": 4.017, "dielectric_dependent_pbe0": 4.42, "dielectric_dependent_pbe0_with_vibrations": 4.487}, "cations": {"Hf": {"anions_around": 6.214, "median_bond_angstrom": 2.109}, "Ti": {"anions_around": 5.571, "median_bond_angstrom": 1.943}}, "largest_force_left_ev_angstrom": 0.039, "structure_from_learned_potential": {"lattice_angstrom": [[10.995, 0.0, 0.0], [0.0, 10.995, 0.0], [0.0, 0.0, 10.995]], "sites_fractional": [["O", 0.9648, 0.8364, 0.6685], ["Hf", 0.5897, 0.8981, 0.5443], ["Ti", 0.1547, 0.06, 0.2515], ["Hf", 0.2037, 0.4984, 0.2558], ["O", 0.1409, 0.645, 0.8289], ["O", 0.51, 0.514, 0.1315], ["O", 0.0671, 0.4659, 0.3623], ["Hf", 0.8269, 0.776, 0.9603], ["Hf", 0.0135, 0.4721, 0.5292], ["Ti", 0.621, 0.0141, 0.9735], ["O", 0.5692, 0.9481, 0.1247], ["O", 0.9786, 0.2329, 0.9954], ["Ti", 0.3991, 0.2579, 0.1849], ["Ti", 0.3549, 0.0761, 0.7772], ["O", 0.7989, 0.6406, 0.8393], ["O", 0.5003, 0.2438, 0.3318], ["O", 0.4604, 0.9797, 0.8753], ["O", 0.1015, 0.3672, 0.1285], ["Ti", 0.4067, 0.6475, 0.5196], ["O", 0.77, 0.1853, 0.3193], ["Ti", 0.6556, 0.2952, 0.9924], ["Hf", 0.4027, 0.8043, 0.8082], ["O", 0.5658, 0.0677, 0.6338], ["O", 0.7117, 0.9059, 0.9002], ["N", 0.6511, 0.2616, 0.5217], ["O", 0.9072, 0.0326, 0.4614], ["O", 0.802, 0.3569, 0.9244], ["Ti", 0.1541, 0.9764, 0.9295], ["O", 0.0807, 0.9059, 0.2726], ["Ti", 0.9268, 0.0018, 0.6243], ["N", 0.2777, 0.981, 0.3557], ["O", 0.9497, 0.4542, 0.7122], ["Ti", 0.1929, 0.0333, 0.5078], ["N", 0.2388, 0.9015, 0.7863], ["O", 0.1626, 0.433, 0.641], ["O", 0.7451, 0.371, 0.138], ["O", 0.9835, 0.9649, 0.9323], ["Hf", 0.686, 0.4556, 0.5253], ["O", 0.3757, 0.477, 0.7907], ["O", 0.6206, 0.166, 0.8824], ["N", 0.8235, 0.133, 0.6597], ["O", 0.1281, 0.1421, 0.3933], ["Ti", 0.4224, 0.9707, 0.2659], ["O", 0.0469, 0.6487, 0.568], ["O", 0.881, 0.5622, 0.1734], ["O", 0.3396, 0.1047, 0.1831], ["Hf", 0.1457, 0.7721, 0.6754], ["O", 0.2908, 0.6175, 0.3948], ["O", 0.9789, 0.4942, 0.931], ["Hf", 0.6728, 0.5603, 0.1847], ["O", 0.5648, 0.2355, 0.125], ["N", 0.1321, 0.6789, 0.2095], ["Ti", 0.9653, 0.7082, 0.1976], ["O", 0.4112, 0.2274, 0.7653], ["O", 0.7071, 0.4031, 0.7083], ["O", 0.3871, 0.334, 0.556], ["O", 0.3796, 0.6815, 0.9388], ["O", 0.2192, 0.8695, 0.0328], ["O", 0.256, 0.5354, 0.0727], ["Hf", 0.4757, 0.1802, 0.5021], ["O", 0.3223, 0.699, 0.6598], ["O", 0.5119, 0.0143, 0.4068], ["O", 0.9969, 0.7218, 0.0203], ["O", 0.1385, 0.0983, 0.0739], ["O", 0.8303, 0.5755, 0.5275], ["Ti", 0.6564, 0.2857, 0.2738], ["Ti", 0.1694, 0.2594, 0.0061], ["Ti", 0.8947, 0.9451, 0.3008], ["Ti", 0.0931, 0.4837, 0.8015], ["O", 0.3272, 0.0829, 0.5941], ["O", 0.1762, 0.855, 0.5133], ["Hf", 0.228, 0.7951, 0.335], ["Ti", 0.928, 0.0827, 0.0491], ["O", 0.9576, 0.0824, 0.216], ["Hf", 0.1822, 0.6939, 0.0168], ["O", 0.5386, 0.5529, 0.5435], ["Hf", 0.6692, 0.2086, 0.7084], ["O", 0.5378, 0.8196, 0.6955], ["O", 0.5682, 0.4082, 0.9288], ["Hf", 0.9259, 0.3983, 0.0718], ["O", 0.9245, 0.7694, 0.3713], ["O", 0.6513, 0.7016, 0.2927], ["Ti", 0.3167, 0.3604, 0.7017], ["N", 0.8535, 0.8543, 0.1509], ["O", 0.3087, 0.3555, 0.2768], ["O", 0.3787, 0.8172, 0.2323], ["O", 0.7604, 0.8376, 0.5586], ["O", 0.695, 0.7029, 0.0615], ["O", 0.7292, 0.932, 0.3301], ["Ti", 0.8203, 0.4811, 0.8126], ["O", 0.078, 0.0579, 0.6343], ["O", 0.4633, 0.787, 0.4666], ["O", 0.7653, 0.0991, 0.0408], ["Ti", 0.8883, 0.7344, 0.531], ["Ti", 0.8171, 0.1954, 0.4848], ["Hf", 0.4105, 0.498, 0.9774], ["O", 0.3335, 0.3136, 0.0332], ["O", 0.6704, 0.4447, 0.3401], ["O", 0.8821, 0.3424, 0.4958], ["O", 0.1719, 0.3508, 0.8607], ["O", 0.2299, 0.1244, 0.8763], ["Ti", 0.6835, 0.836, 0.2012]]}, "structure_after_r2scan": {"lattice_angstrom": [[10.806, -0.182, 0.105], [-0.182, 10.846, -0.312], [0.105, -0.312, 11.041]], "sites_fractional": [["O", 0.9641, 0.8322, 0.6748], ["Hf", 0.59, 0.8992, 0.5189], ["Ti", 0.1514, 0.0805, 0.2668], ["Hf", 0.2112, 0.5048, 0.2583], ["O", 0.149, 0.6534, 0.8247], ["O", 0.5576, 0.4646, 0.0861], ["O", 0.0816, 0.4531, 0.3734], ["Hf", 0.84, 0.7939, 0.9634], ["Hf", 0.0089, 0.4618, 0.5337], ["Ti", 0.6339, 0.0243, 0.983], ["O", 0.5776, 0.9488, 0.1298], ["O", 0.9711, 0.2283, 0.0083], ["Ti", 0.4039, 0.2736, 0.1722], ["Ti", 0.368, 0.0561, 0.7722], ["O", 0.8127, 0.6657, 0.8298], ["O", 0.4936, 0.2168, 0.3143], ["O", 0.4784, 0.9709, 0.8619], ["O", 0.1195, 0.3623, 0.1401], ["Ti", 0.4125, 0.6599, 0.5166], ["O", 0.7541, 0.1628, 0.3279], ["Ti", 0.6541, 0.3239, 0.9948], ["Hf", 0.4224, 0.7913, 0.7887], ["O", 0.5008, 0.0342, 0.6208], ["O", 0.7128, 0.906, 0.9033], ["N", 0.6208, 0.2571, 0.5319], ["O", 0.8935, 0.0416, 0.4739], ["O", 0.807, 0.4219, 0.943], ["Ti", 0.1613, 0.9666, 0.9269], ["O", 0.0945, 0.9195, 0.2892], ["Ti", 0.8818, 0.9982, 0.634], ["N", 0.2964, 0.0254, 0.383], ["O", 0.9638, 0.4743, 0.7324], ["Ti", 0.1565, 0.0513, 0.5275], ["N", 0.2562, 0.9099, 0.7694], ["O", 0.1501, 0.3988, 0.6332], ["O", 0.7643, 0.3457, 0.1397], ["O", 0.9818, 0.9441, 0.9374], ["Hf", 0.6775, 0.4495, 0.5144], ["O", 0.3118, 0.4542, 0.799], ["O", 0.6537, 0.1769, 0.8922], ["N", 0.7707, 0.1238, 0.6633], ["O", 0.1133, 0.1602, 0.4124], ["Ti", 0.4216, 0.0085, 0.2628], ["O", 0.0501, 0.6454, 0.5583], ["O", 0.8865, 0.5558, 0.1959], ["O", 0.3136, 0.1279, 0.1821], ["Hf", 0.1427, 0.7707, 0.6728], ["O", 0.2915, 0.6292, 0.3947], ["O", 0.0528, 0.5016, 0.9652], ["Hf", 0.6907, 0.552, 0.1868], ["O", 0.5636, 0.2217, 0.1052], ["N", 0.1349, 0.6813, 0.2191], ["Ti", 0.9704, 0.712, 0.2131], ["O", 0.4358, 0.2283, 0.7455], ["O", 0.707, 0.4207, 0.698], ["O", 0.3783, 0.3371, 0.5393], ["O", 0.4464, 0.6619, 0.8996], ["O", 0.2263, 0.8464, 0.0023], ["O", 0.2901, 0.5552, 0.0736], ["Hf", 0.4455, 0.159, 0.4944], ["O", 0.3145, 0.6874, 0.6532], ["O", 0.5345, 0.0175, 0.3918], ["O", 0.9876, 0.7185, 0.0415], ["O", 0.1271, 0.0833, 0.0697], ["O", 0.8254, 0.5757, 0.5317], ["Ti", 0.6586, 0.2624, 0.2611], ["Ti", 0.1742, 0.2462, 0.998], ["Ti", 0.8923, 0.9481, 0.3147], ["Ti", 0.124, 0.4709, 0.807], ["O", 0.2781, 0.1368, 0.6173], ["O", 0.1739, 0.871, 0.5206], ["Hf", 0.2474, 0.8128, 0.3487], ["Ti", 0.9376, 0.0719, 0.0689], ["O", 0.966, 0.0922, 0.2348], ["Hf", 0.1659, 0.6718, 0.0167], ["O", 0.5351, 0.5537, 0.5263], ["Hf", 0.6227, 0.2472, 0.7257], ["O", 0.5358, 0.7809, 0.6508], ["O", 0.5672, 0.3876, 0.8723], ["Hf", 0.9462, 0.3997, 0.0796], ["O", 0.9254, 0.7774, 0.3801], ["O", 0.6287, 0.6907, 0.2854], ["Ti", 0.2985, 0.3199, 0.6738], ["N", 0.8547, 0.8743, 0.1611], ["O", 0.3556, 0.3998, 0.2665], ["O", 0.3658, 0.8555, 0.2177], ["O", 0.7675, 0.8533, 0.5743], ["O", 0.7165, 0.6981, 0.0719], ["O", 0.7235, 0.907, 0.3519], ["Ti", 0.8157, 0.5039, 0.8028], ["O", 0.0436, 0.0607, 0.6527], ["O", 0.4378, 0.8067, 0.4462], ["O", 0.7728, 0.0877, 0.0621], ["Ti", 0.891, 0.7345, 0.54], ["Ti", 0.7857, 0.1883, 0.5002], ["Hf", 0.4214, 0.4903, 0.9508], ["O", 0.3364, 0.3174, 0.021], ["O", 0.6665, 0.4279, 0.331], ["O", 0.8625, 0.3391, 0.505], ["O", 0.141, 0.3058, 0.8541], ["O", 0.2615, 0.1131, 0.8954], ["Ti", 0.6768, 0.8325, 0.2024]]}, "run_times": ["r²SCAN and HSE06 on the channel's crystal in our DFT code (8 atoms): 26 s on 16 vCPUs (Intel Xeon).", "melt, quench and vibrations of the glass with PET-MAD, 6 runs (102 atoms): 1,006 to 1,178 s each on 4 vCPUs (Intel Xeon).", "r²SCAN relaxation of the glass in our DFT code, 6 runs (102 atoms): 224 to 1,643 s each on 16 vCPUs (AMD EPYC, Intel Xeon).", "levels of the glass in our DFT code, once with HSE06 and twice with dielectric-dependent PBE0, 6 runs (102 atoms): 353 to 1,717 s each on 16 vCPUs (AMD EPYC).", "melt and quench of the insulator on the channel with PET-MAD, 10 runs (219 atoms): 956 to 1,592 s each on 16 vCPUs (AMD EPYC, Intel Xeon).", "r²SCAN relaxation of the stack in our DFT code, 10 runs (219 atoms): 168 to 379 s each on 16 vCPUs (AMD EPYC, Intel Xeon)."]}